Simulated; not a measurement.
{"formula": "AlAs", "crystal": "AlAs", "space_group": "F-43m", "property": "how much a point defect lowers the lattice thermal conductivity", "of": {"defect": "a vacancy on As's site", "site": "4c (0.25, 0.25, 0.25)", "charge": 3, "unpaired_electrons": 0, "masses_amu": {"As": 74.9}, "1e20_per_cm3_as_percent_of_the_atoms": 0.23}, "series": ["Defects on As's site in AlAs, at a charge of +3, as scatterers of heat", "A vacancy on As's site in AlAs, at each charge, as a scatterer of heat", "A vacancy on As's site in different crystals, at a charge of +3, as a scatterer of heat"], "method": {"programs": "VASP 6.6.1 for the forces, phono3py 4.13 for three-phonon scattering and the Boltzmann equation, FourPhonon 1.3 for four-phonon scattering, and our own scripts for the sum over the three lowest branches, isotope scattering (by Tamura's formula), relaxations, force constants and T-matrix", "steps": ["The defect was relaxed in r²SCAN from only 3 starting structures, which ended within 0.01 eV of each other, and the lowest was kept, so a lower structure may have been missed. Its charge and spin were chosen to give a closed shell, and we haven't checked that this charge is the stable one at any Fermi level.", "It was relaxed in r²SCAN in supercells of 64 and 216 sites, and from r²SCAN's structure in HSE06 and in PBEsol in 64, each at that method's own lattice constants, in a uniform background charge. Since one k-point can distort a defect in the small supercell, r²SCAN relaxed it there with 4 symmetric ones, and the force that one alone then leaves was taken out of the other two methods' relaxations. Its distances and stretching constants are given for the large supercell in r²SCAN, and for the small one in the other two.", "In each of those, force constants were calculated for the first neighbours of the vacant site, and for any far-moved or spin-bearing atoms and their neighbours, by moves of ±0.02 Å, with symmetry used for equivalent atoms. HSE06 and PBEsol take the change from the small supercell to the large one from r²SCAN. Further out, to about 11 Å, the change in the force constants comes from the defect's strain and the pure crystal's third-order constants.", "Each phonon's rate of scattering is the T-matrix's, which holds to all orders for one defect in an endless crystal (after Mingo and others, 2010). It's averaged over the defect's orientations, multiplied by the concentration, and added to the phonon's other rates. A rate that is given for a frequency is a weighted mean over the phonons within about 12% of it, each scaled to it as the fourth power (or within about 20% and as the square, for the pure crystal's). So near a sharp resonance it can be far from the rate at that very frequency. Mass and bonds interfere, so their separate parts don't add up to the whole. A resonance here is a frequency at which one scattering channel's phase shift rises through an odd multiple of π/2, where that channel scatters as strongly as it can. It may be sharp or very broad, and is counted only if the shift goes on by at least 0.1π before it falls back. The shifts are found with the crystal's spectrum smoothed over about 0.2% of its highest frequency, so a resonance that needs a sharper feature of that spectrum, such as a flat band's edge, isn't counted. In 200 tests on coarser grids of frequencies and wavevectors, 96% gave the same result within 3%. In the others the lowest resonance moved by up to 60%, or was found on only one grid.", "The pure crystal was relaxed in each method, at 0 K and with no thermal expansion. HSE06's was relaxed in r²SCAN with the hybrid's change in the forces and stress added, as found in a supercell of 64 atoms.", "Its harmonic force constants come from moving each atom by ±0.02 Å, in r²SCAN in a supercell of 216 atoms. HSE06's and PBEsol's are those, plus the method's own difference from r²SCAN in 64 atoms. Each supercell has one k-point, away from Γ, and a cutoff of 420 eV. The dipoles' long-range part has VASP's Born charges in PBEsol, and the electronic permittivity in r²SCAN from our DFT code. It's multiplied by 0.99 in HSE06 and 0.89 in PBEsol, as fitted to their distant force constants.", "Its third- and fourth-order constants were fitted to the forces in small, randomly shaken supercells, in r²SCAN and in PBEsol. HSE06 has no fit of its own. It takes r²SCAN's, with the third order multiplied by 1.01, the ratio of the two methods' cubic forces in one shaken supercell.", "The conductivity is the lattice's alone, with three-phonon, four-phonon and natural isotope scattering, and is a mean over directions unless one is named. Relaxation times were summed over a mesh of 29,791 wavevectors, except in the three lowest branches, which our own script summed over 6,000 distinct ones that crowd towards Γ. There the three- and four-phonon rates are interpolated, with the three-phonon ones near Γ calculated on meshes two and four times as fine. For longer waves than were calculated, both are taken to fall as the square of the frequency. What the full solution of the Boltzmann equation adds to the relaxation times' result was taken from a mesh of 9,261 wavevectors, and the tunnelling between branches was added."], "known_error": "This method missed our pass mark against measurements at 300 K. For 11 impurities that give few free carriers, r²SCAN's added thermal resistivity is typically off by a factor of 1.6, either way, where the mark was 1.5. The worst three are off by 2.5 to 3, and the conductivity itself typically by 22%. Of 21 pairs of their samples that differ clearly, 15 are in the right order. A twelfth impurity gave no result. It's much worse for dopants that give free carriers. For five in Si, 3C-SiC and GaN, the measured added resistivity is typically four times r²SCAN's, and can be far more, probably because the carriers' own scattering is left out. So these values aren't those of a crystal with that many free carriers. The change in the force constants is cut off beyond the nearest atoms, in every method alike. Against r²SCAN's own forces for a frozen sound wave, on ten dopants, that put the bonds' part of the scattering off by about 10% in the middle of the acoustic band, and by a typical factor of 1.5 (2.7 at worst) at the lowest frequencies tested, either way. Against published calculations of 12 defects, r²SCAN's added resistivity is within 40% for nine. For three shallow dopants it's about two to four times smaller than theirs, which we haven't explained."}, "results": {"r²SCAN": {"mean_conductivity_at_300_K_without_free_carriers_W_per_m_K": {"pure": 99.9, "1e17 per cm³": 99.1, "1e18 per cm³": 92.5, "1e19 per cm³": 60.5, "1e20 per cm³": 21.8, "1e21 per cm³": 6.39}, "defects_per_cm3_that_lower_it_by": {"a tenth": 1.4e+18, "half": 1.7e+19}, "with_1e20_defects_per_cm3": {"fall_at_300_K_percent": 78, "added_thermal_resistivity_at_300_K_m_K_per_kW": 36, "other_conductivities_W_per_m_K": {"at 200 K": {"pure": 173, "with_defects": 28.2}, "at 400 K": {"pure": 68.4, "with_defects": 18.3}, "at 600 K": {"pure": 39.9, "with_defects": 14.3}, "with boundaries that limit free paths to 20 nm, at 300 K": {"pure": 9.52, "with_defects": 5.22}, "with boundaries that limit free paths to 100 nm, at 300 K": {"pure": 27.6, "with_defects": 8.9}, "with boundaries that limit free paths to 1000 nm, at 300 K": {"pure": 68.7, "with_defects": 13.9}}, "below_which_half_of_the_heat_is_carried_by_relaxation_times_at_300_K": {"frequency_THz": {"pure": 2.5}, "free_path_nm": {"pure": 350}}, "mean_scattering_rates_of_phonons_at_300_K_per_ns": {"0.5 THz": {"by_the_defects": 0.17, "in_the_pure_crystal": 1.0}, "1 THz": {"by_the_defects": 3.0, "in_the_pure_crystal": 3.3}, "1.5 THz": {"by_the_defects": 20, "in_the_pure_crystal": 4.8}, "2 THz": {"by_the_defects": 93, "in_the_pure_crystal": 7.1}, "3 THz": {"by_the_defects": 140, "in_the_pure_crystal": 18}, "4 THz": {"by_the_defects": 150, "in_the_pure_crystal": 54}}}, "lowest_resonance": "none up to 4.5 THz, below which over 90% of the pure crystal's heat is carried", "the_neighbours_of_the_empty_site": [{"to": "4 Al", "distance_Å": 3.05}], "As's_neighbours_in_the_pure_crystal": [{"to": "4 Al", "distance_Å": 2.46, "stretching_constant_eV_per_Å2": 5.8}]}, "HSE06": {"mean_conductivity_at_300_K_without_free_carriers_W_per_m_K": {"pure": 99.6, "1e17 per cm³": 98.8, "1e18 per cm³": 92.3, "1e19 per cm³": 60.6, "1e20 per cm³": 21.6, "1e21 per cm³": 6.31}, "defects_per_cm3_that_lower_it_by": {"a tenth": 1.4e+18, "half": 1.7e+19}, "with_1e20_defects_per_cm3": {"fall_at_300_K_percent": 78, "added_thermal_resistivity_at_300_K_m_K_per_kW": 36, "other_conductivities_W_per_m_K": {"at 200 K": {"pure": 173, "with_defects": 27.9}, "at 400 K": {"pure": 68.3, "with_defects": 18.2}, "at 600 K": {"pure": 40.2, "with_defects": 14.3}, "with boundaries that limit free paths to 20 nm, at 300 K": {"pure": 9.58, "with_defects": 5.23}, "with boundaries that limit free paths to 100 nm, at 300 K": {"pure": 27.6, "with_defects": 8.92}, "with boundaries that limit free paths to 1000 nm, at 300 K": {"pure": 68.2, "with_defects": 13.9}}, "below_which_half_of_the_heat_is_carried_by_relaxation_times_at_300_K": {"frequency_THz": {"pure": 2.5}, "free_path_nm": {"pure": 360}}, "mean_scattering_rates_of_phonons_at_300_K_per_ns": {"0.5 THz": {"by_the_defects": 0.17, "in_the_pure_crystal": 1.1}, "1 THz": {"by_the_defects": 3.1, "in_the_pure_crystal": 3.3}, "1.5 THz": {"by_the_defects": 20, "in_the_pure_crystal": 4.5}, "2 THz": {"by_the_defects": 95, "in_the_pure_crystal": 7.2}, "3 THz": {"by_the_defects": 140, "in_the_pure_crystal": 19}, "4 THz": {"by_the_defects": 140, "in_the_pure_crystal": 46}}}, "lowest_resonance": "none up to 4.5 THz, below which over 90% of the pure crystal's heat is carried", "the_neighbours_of_the_empty_site": [{"to": "4 Al", "distance_Å": 3.04}], "As's_neighbours_in_the_pure_crystal": [{"to": "4 Al", "distance_Å": 2.46, "stretching_constant_eV_per_Å2": 5.9}]}, "PBEsol": {"mean_conductivity_at_300_K_without_free_carriers_W_per_m_K": {"pure": 70.6, "1e17 per cm³": 70.2, "1e18 per cm³": 66.8, "1e19 per cm³": 47.5, "1e20 per cm³": 18.4, "1e21 per cm³": 5.53}, "defects_per_cm3_that_lower_it_by": {"a tenth": 2e+18, "half": 2.4e+19}, "with_1e20_defects_per_cm3": {"fall_at_300_K_percent": 74, "added_thermal_resistivity_at_300_K_m_K_per_kW": 40, "other_conductivities_W_per_m_K": {"at 200 K": {"pure": 122, "with_defects": 23.9}, "at 400 K": {"pure": 48.3, "with_defects": 15.4}, "at 600 K": {"pure": 28.2, "with_defects": 11.8}, "with boundaries that limit free paths to 20 nm, at 300 K": {"pure": 8.2, "with_defects": 4.59}, "with boundaries that limit free paths to 100 nm, at 300 K": {"pure": 21.5, "with_defects": 7.66}, "with boundaries that limit free paths to 1000 nm, at 300 K": {"pure": 47.8, "with_defects": 11.9}}, "below_which_half_of_the_heat_is_carried_by_relaxation_times_at_300_K": {"frequency_THz": {"pure": 2.1}, "free_path_nm": {"pure": 310}}, "mean_scattering_rates_of_phonons_at_300_K_per_ns": {"0.5 THz": {"by_the_defects": 0.24, "in_the_pure_crystal": 1.4}, "1 THz": {"by_the_defects": 4.5, "in_the_pure_crystal": 3.4}, "1.5 THz": {"by_the_defects": 32, "in_the_pure_crystal": 5.1}, "2 THz": {"by_the_defects": 170, "in_the_pure_crystal": 14}, "3 THz": {"by_the_defects": 140, "in_the_pure_crystal": 35}, "4 THz": {"by_the_defects": 130, "in_the_pure_crystal": 43}}}, "lowest_resonance": {"frequency_THz": 4.4}, "the_neighbours_of_the_empty_site": [{"to": "4 Al", "distance_Å": 3.04}], "As's_neighbours_in_the_pure_crystal": [{"to": "4 Al", "distance_Å": 2.46, "stretching_constant_eV_per_Å2": 5.8}]}}, "agreement": "At 300 K, 1e20 of these defects per cm³ lower the mean conductivity by 78% in r²SCAN, 78% in HSE06 and 74% in PBEsol. So the methods agree closely on the added resistivity, whose largest value is 1.12 times the smallest. The lowest resonance is at 4.4 THz in PBEsol, but r²SCAN and HSE06 have none in the range that was searched.", "structure": {"host": {"cell_in_Å": {"r²SCAN": {"a": 5.677}, "HSE06": {"a": 5.676}, "PBEsol": {"a": 5.682}}, "sites_in_r²SCAN": [["Al", "4a", 0.0, 0.0, 0.0], ["As", "4c", 0.25, 0.25, 0.25]], "starting_structure": "a measured one from the Crystallography Open Database"}, "nearby_atoms_in_r²SCAN_in_Å_from_the_empty_site_with_x_along_a_and_y_in_the_plane_of_a_and_b": [["Al", -1.76, -1.76, -1.76], ["Al", 1.76, 1.76, -1.76], ["Al", 1.76, -1.76, 1.76], ["Al", -1.76, 1.76, 1.76], ["As", 2.87, 2.87, 0.04], ["As", -2.87, -2.87, 0.04], ["As", -2.87, 0.04, -2.87], ["As", -0.04, 2.87, -2.87], ["As", 2.87, 0.04, 2.87], ["As", -0.04, -2.87, 2.87], ["As", 2.87, -2.87, -0.04], ["As", 0.04, -2.87, -2.87], ["As", 2.87, -0.04, -2.87], ["As", -2.87, 2.87, -0.04], ["As", -2.87, -0.05, 2.87], ["As", 0.04, 2.87, 2.87]]}, "notes": {"on all the methods": ["These values are for this defect alone, spread at random, with no clusters or precipitates. The higher concentrations may be far more than the crystal can dissolve.", "A charged defect comes with free carriers or with other defects that balance its charge, and their own scattering is left out, as is any heat that carriers conduct. For a shallow dopant, the free carriers can scatter more than the dopant does.", "The charge's pull on the ions is included only within the supercell. In 16 tests in r²SCAN, carrying it on to 11 Å by Coulomb's law typically raised the added resistivity by about 10% (from −4 to +21%), so it's probably a little low here, unless other charges screen that pull. The rates at the lowest frequencies typically rose by half, and at most nearly threefold, while some others fell. In 56 more tests it moved the lowest resonance by over 10% in about a tenth, and at most by a factor of two.", "Spin–orbit coupling is left out.", "In r²SCAN, the added resistivity at 1e20 per cm³ changes by 1.6% without the finest mesh of wavevectors, by relaxation times.", "The pure crystal's own force constants and scattering rates were calculated once beforehand, in 100 core-hours, which the runs below leave out.", "VASP prints its BRMIX warning once in a charged cell's first, rough run, since that starts from neutral atoms' density. That one is harmless."]}, "run_times": ["r²SCAN relaxation in VASP, 4 runs (63 to 215 atoms): 847 to 1,249 s each on 32 vCPUs (AMD EPYC, Intel Xeon).", "r²SCAN relaxation in VASP (63 atoms): 104 s on 16 vCPUs (Intel Xeon).", "r²SCAN force constants in VASP (63 atoms): 489 s on 16 vCPUs (AMD EPYC).", "the change in the force constants, and the supercell's stability, 4 runs: 1 to 2 s each on 4 vCPUs (AMD EPYC, Intel Xeon).", "r²SCAN force constants in VASP, 2 runs (215 atoms): 1,433 to 1,448 s each on 32 vCPUs (AMD EPYC).", "the T-matrix, and the Boltzmann equation in phono3py, 3 runs: 270 to 338 s each on 16 vCPUs (AMD EPYC, Intel Xeon).", "the scattering's phase shifts, for any resonances, 3 runs: 83 to 84 s each on 16 vCPUs (AMD EPYC, Intel Xeon).", "HSE06 relaxation in VASP (63 atoms): 347 s on 16 vCPUs (Intel Xeon).", "HSE06 force constants in VASP (63 atoms): 830 s on 16 vCPUs (Intel Xeon).", "PBEsol relaxation in VASP (63 atoms): 71 s on 16 vCPUs (AMD EPYC).", "PBEsol force constants in VASP (63 atoms): 174 s on 16 vCPUs (AMD EPYC)."]}